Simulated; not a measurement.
{"formula": "Tl4Ta2S11", "space_group": "P-1", "property": "relaxed structure and ground state", "method": {"name": "r²SCAN+rVV10", "program": "dft", "spin_orbit_shift_from": {"band gap": "r²SCAN+rVV10+SOC", "formation energy": "r²SCAN+rVV10+SOC"}, "in_general": "The crystal is relaxed with density functional theory in a plane-wave PAW code, using r²SCAN+rVV10, with spin. That is r²SCAN, a meta-GGA functional, with the nonlocal rVV10 term for dispersion forces. DFT starts from a learned potential's guess (PET-MAD or PET-OMat) where that lies near the starting structure, and from the starting structure too where the guess goes far. A few collinear magnetic orders are tried wherever a moment survives, and the relaxation keeps the starting symmetry unless such an order lowers it. All this is at 0 K, for perfectly ordered crystals, without zero-point energy, spin–orbit coupling or a Hubbard U."}, "structure": {"cell": {"a": 7.716, "b": 8.872, "c": 13.251, "alpha": 73.02, "beta": 88.76, "gamma": 85.9}, "sites": [["Tl", "2i", 0.0035, 0.278, 0.3834], ["Tl", "2i", 0.2494, 0.5902, 0.9169], ["Tl", "2i", 0.2819, 0.0278, 0.9316], ["Tl", "2i", 0.4347, 0.2391, 0.522], ["Ta", "2i", 0.1644, 0.8887, 0.3105], ["Ta", "2i", 0.3824, 0.631, 0.198], ["S", "2i", 0.0295, 0.3208, 0.616], ["S", "2i", 0.0966, 0.9337, 0.7484], ["S", "2i", 0.1028, 0.5589, 0.1532], ["S", "2i", 0.1081, 0.8003, 0.1318], ["S", "2i", 0.1322, 0.1381, 0.1693], ["S", "2i", 0.2296, 0.9593, 0.4571], ["S", "2i", 0.2307, 0.5989, 0.3903], ["S", "2i", 0.3826, 0.5156, 0.685], ["S", "2i", 0.4583, 0.3467, 0.257], ["S", "2i", 0.4666, 0.8675, 0.2465], ["S", "2i", 0.4813, 0.2994, 0.9636]], "relaxed_in": "r²SCAN+rVV10", "starting_structure": "a measured one from the Crystallography Open Database", "before_relaxation": {"space_group": "P-1", "cell": {"a": 7.837, "b": 8.902, "c": 13.176, "alpha": 72.69, "beta": 88.74, "gamma": 85.67}, "sites": [["Tl", "2i", 0.0016, 0.2809, 0.382], ["Tl", "2i", 0.249, 0.5836, 0.9148], ["Tl", "2i", 0.2805, 0.0342, 0.9317], ["Tl", "2i", 0.4362, 0.2377, 0.5264], ["Ta", "2i", 0.1626, 0.8912, 0.3095], ["Ta", "2i", 0.3792, 0.6347, 0.1955], ["S", "2i", 0.027, 0.3195, 0.6167], ["S", "2i", 0.0966, 0.9327, 0.7501], ["S", "2i", 0.104, 0.5601, 0.1519], ["S", "2i", 0.107, 0.8018, 0.13], ["S", "2i", 0.1286, 0.1423, 0.1677], ["S", "2i", 0.2274, 0.9607, 0.4554], ["S", "2i", 0.2299, 0.5995, 0.3903], ["S", "2i", 0.3858, 0.5087, 0.6865], ["S", "2i", 0.4588, 0.3504, 0.2578], ["S", "2i", 0.4595, 0.8722, 0.243], ["S", "2i", 0.4888, 0.2976, 0.967]]}}, "values": {"volume_Å3_per_atom": 25.45, "density_g_per_cm3": 5.88, "formation_energy_eV_per_atom": -0.667, "cohesive_energy_eV_per_atom": 4.19, "band_gap_eV": 1.59, "least_direct_gap_eV": 1.64, "formation_energy_with_spin_orbit_eV_per_atom": -0.629, "band_gap_with_spin_orbit_eV": 1.54, "magnetic_order": "none"}, "measured": ["Measured at an unlisted temperature: a = 7.837 Å, b = 8.902 Å, c = 13.176 Å, α = 72.69°, β = 88.74° and γ = 85.67° (Teske and Bensch, Zeitschrift für anorganische und allgemeine Chemie 627, 385, 2001; COD 1535383). The relaxed volume is 1.1% smaller. In the measured cell, the relaxed fractional coordinates put every atom within 0.08 Å of its measured place."], "notes_on_the_results": {"notes": ["Relaxed Tl₄Ta₂S₁₁: space group P-1, 34 atoms in the primitive cell, 25.45 Å³ per atom, 5.88 g/cm³", "Neighbours: Tl1 has 9 S at 3.06 to 3.55 Å and 1 Tl at 3.78 Å [2 more S at 3.85 to 3.87 Å]. Tl2 has 7 S at 2.95 to 3.45 Å [1 more S at 3.65 Å]. Tl3 has 6 S at 3.00 to 3.28 Å and 1 Tl at 3.79 Å [1 more S at 3.70 Å]. Tl4 has 9 S at 3.00 to 3.71 Å, 1 Ta at 3.76 Å and 1 Tl at 3.78 Å [1 more S at 4.37 Å]. Ta1 and Ta2 have 7 S at 2.28 to 2.75 Å [distorted TaS₇ pentagonal bipyramid]. S1, S2, S3 and S8 have 1 S at 2.08 to 2.10 Å, 1 Ta at 2.43 to 2.46 Å (S–S–Ta 64 to 68°) and 3 Tl at 3.06 to 3.55 Å. S4 has 1 S at 2.08 Å, 2 Ta at 2.52 and 2.75 Å and 2 Tl at 3.16 and 3.28 Å. S5 has 1 S at 2.09 Å, 1 Ta at 2.44 Å (S–S–Ta 65°) and 1 Tl at 3.51 Å. S6 and S11 have 1 Ta at 2.28 to 2.30 Å and 4 Tl at 2.95 to 3.36 Å. S7 has 1 S at 2.08 Å, 2 Ta at 2.50 and 2.73 Å and 3 Tl (1 at 3.42, 1 at 3.44 and 1 at 3.47 Å). S9 has 1 S at 2.10 Å, 1 Ta at 2.44 Å (S–S–Ta 65°) and 2 Tl at 3.15 and 3.36 Å. S10 has 2 Ta at 2.48 and 2.50 Å (86° apart) and 2 Tl at 3.00 and 3.03 Å. The shortest Ta–Ta distance is 3.41 Å.", "Formation energy: −0.667 eV per atom, from hcp Tl (space group P6_3/mmc), bcc Ta (space group Im-3m) and orthorhombic S₈ (space group Fddd).", "Magnetism: no moments survive from a start with parallel spins.", "Band gap (r²SCAN+rVV10): 1.59 eV, indirect, from a point near k = (−0.16, 0.21, 0.04) to the zone-boundary point k = (0, 0, 0.5). The least direct gap is 1.64 eV, at a point near k = (0.15, −0.17, 0.03). Here k is in the reciprocal axes of the conventional cell.", "Band gap in r²SCAN+rVV10, with spin–orbit coupling: 1.54 eV, against 1.59 eV without it. With it the least direct gap is 1.60 eV.", "In r²SCAN+rVV10 the coupling raises the formation energy by 0.038 eV per atom, to −0.629."]}, "run_times": {"this_calculation": ["The learned potential PET-MAD, first guess at the structure, which DFT may not use (34 atoms): 15 s on 4 vCPUs (Intel Xeon).", "r²SCAN+rVV10 single point, 2 runs (34 atoms): 17 s (12 k-points) and 28 s (18 k-points, spin-polarised) on 16 vCPUs (Intel Xeon).", "r²SCAN+rVV10 relaxation, 2 runs (34 atoms): 29 s (60 k-points, 2 steps) and 35 s (18 k-points, 10 steps) on 16 vCPUs (AMD EPYC).", "r²SCAN+rVV10 single point with band energies, 4 runs (34 atoms, 18 k-points): from 19 s (bands at 15 k-points) to 45 s (bands at 83 k-points) on 16 vCPUs, summing to 2.0 min.", "r²SCAN+rVV10+SOC single point with band energies (34 atoms, 12 k-points, bands at 15 k-points): 84 s on 16 vCPUs (AMD EPYC).", "Together these used 85 vCPU-minutes."]}}